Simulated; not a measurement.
{"formula": "Sr2MnMoO6", "space_group": "I4/m", "property": "a calculation that gave no result", "of": {"calculation": "magnetocrystalline anisotropy", "settings": {"functional": "r2SCAN", "self-consistent": false}}, "method": {"name": "magnetocrystalline anisotropy, for the crystal as relaxed in r²SCAN+U (U = 1.7 eV on Mn and 2.7 eV on Mo)", "program": "dft"}, "notes": ["The remaining notes are on the crystal's structure and ground state.", "The gap in r²SCAN+U may be too narrow, but a U on Mo or W can also open a gap in a crystal that is really a metal.", "r²SCAN+U can choose the wrong magnetic order, or give one to a crystal that really has none."], "caution": "The crystal's structure or ground state is in some doubt; see the notes after the results.", "structure": {"cell": {"a": 5.489, "c": 8.206}, "sites": [["Sr", "4d", 0, 0.5, 0.25], ["Mn", "2a", 0, 0, 0], ["Mo", "2b", 0, 0, 0.5], ["O", "4e", 0, 0, 0.2695], ["O", "8h", 0.2008, 0.2904, 0]], "relaxed_in": "r²SCAN+U (U = 1.7 eV on Mn and 2.7 eV on Mo)", "starting_structure": "a calculated one from the Materials Project"}, "ground_state": {"method": "r²SCAN+U", "program": "dft", "energy_above_hull_meV_per_atom": 21, "magnetic_order": "antiferromagnetic"}, "notes_on_the_results": {"notes": ["The anisotropy is not settled, since the spins' response to spin–orbit coupling comes out unstable. An unstable response may be the method's fault, or the calculated collinear order may be no minimum.", "The remaining notes are on the crystal's structure and ground state.", "Started from a learned potential's guess instead, DFT relaxes the crystal into another form, with space group I4/m and 12.82 Å³ per atom, which is 17 meV per atom lower.", "The crystal lies 21 meV per atom above another structure of this formula, a measured one (COD 1532956) in space group P2_1/c."]}, "run_times": {"this_calculation": ["r²SCAN single point with force-theorem magnetic anisotropy, stopped by an error, 3 runs (20 atoms, 60 k-points, spin-polarised): 47 s to 2.5 min each on 16 vCPUs (AMD EPYC), summing to 4.2 min."]}}